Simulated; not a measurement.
{"formula": "Th2FeB10", "space_group": "Pbam", "property": "plasma frequency and Fermi velocity", "method": {"name": "r²SCAN", "program": "The DFT code and BoltzTraP2 26.3.1", "known_error": "In our tests on 28 metals, its plasma frequencies missed the measured ones by 13% in the median and were mostly too high, most of all in the magnets Fe and FeSn, at 1.7 and 2.6 times the measured."}, "notes": ["BoltzTraP2 interpolated the bands from 2424 irreducible k-points. The sums over the Fermi surface are at 300 K, without spin–orbit coupling. The plasma frequency is Drude's, unscreened. All electrons are taken to have one mean free path λ, which isn't calculated. Correlations that make electrons heavier are left out."], "structure": {"cell": {"a": 5.625, "b": 11.232, "c": 4.18}, "sites": [["Th", "4g", 0.2108, 0.3695, 0], ["Fe", "2b", 0, 0, 0.5], ["B", "4h", 0.0391, 0.1873, 0.5], ["B", "4h", 0.1274, 0.5399, 0.5], ["B", "4h", 0.1485, 0.6969, 0.5], ["B", "8i", 0.2045, 0.1135, 0.2009]], "relaxed_in": "r²SCAN", "starting_structure": "a measured one from the Crystallography Open Database"}, "values": {"plasma_frequency_eV": 3.22, "rms_fermi_velocity_1e5_m_per_s": 4.22, "resistivity_times_mean_free_path_1e-16_ohm_m2": 21.3, "lowest_plasma_frequency_eV": 2.75, "highest_plasma_frequency_eV": 3.83, "resistivity_times_mean_free_path_along_best_axis_1e-16_ohm_m2": 16.1, "resistivity_times_mean_free_path_along_worst_axis_1e-16_ohm_m2": 28.0}, "ground_state": {"method": "r²SCAN", "program": "dft", "energy_above_hull_meV_per_atom": 0, "magnetic_order": "none"}, "notes_on_the_results": {"notes": ["The plasma frequency is 3.83 eV along c, 2.98 along a and 2.75 along b, with a root mean square of 3.22. On their own k-mesh, these sums have 0.23 states per eV and atom at the Fermi level.", "The resistivity times λ is 16.1 × 10⁻¹⁶ Ω m² along c, 23.2 along a and 28.0 along b, with a harmonic mean of 21.3."]}, "run_times": {"this_property": ["r²SCAN single point with band energies, 10 runs (26 atoms, 180 k-points): from 14 s (bands at 64 k-points) to 62 s (bands at 936 k-points) on 16 vCPUs (AMD EPYC), summing to 6.1 min.", "BoltzTraP2, band interpolation and Boltzmann transport, 5 runs (26 atoms): from 3 s (7 bands, 64 irreducible k-points) to 32 s (8 bands, 2,424 irreducible k-points) on 4 vCPUs (AMD EPYC), summing to 53 s.", "Together these used 1.7 vCPU-hours."]}}